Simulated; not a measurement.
{"formula": "C14H16Cl2N4O4", "space_group": "C2/c", "property": "electric field gradients and quadrupole couplings", "method": {"name": "r²SCAN+rVV10", "program": "dft", "known_error": "In our tests on 74 crystals, 83 quadrupole couplings of various elements lay typically 10% from the measured ones, and within 25% four times in five, though small ones can be far off."}, "notes": ["The gradients are for atoms at rest. Vzz is the tensor's principal value of largest size. A coupling is the size of eQVzz/h, for the isotope's tabulated quadrupole moment Q (Stone, IAEA, INDC(NDS)-0833, 2021). A site's number counts its element's sites in the structure's order.", "Our tests had no ²H, and no ¹⁴N in a molecule. Where water or a CH₃, NH₃ or NH₄ group turns, a measured coupling is an average, and can be far smaller.", "The remaining notes are on the crystal's structure and ground state.", "In a crystal of molecules, the gap in r²SCAN+rVV10 was typically 35 to 45% narrower than by G₀W₀ in our tests."], "caution": "Some of these results are doubtful; see the notes after them.", "structure": {"cell": {"a": 21.299, "b": 4.828, "c": 17.74, "beta": 121.92}, "sites": [["C", "8f", 0.0023, 0.0114, 0.2096], ["C", "8f", 0.0627, 0.2211, 0.6511], ["C", "8f", 0.0943, 0.4276, 0.5156], ["C", "8f", 0.1155, 0.4563, 0.9607], ["C", "8f", 0.1253, 0.4705, 0.1022], ["C", "8f", 0.1655, 0.2407, 0.9904], ["C", "8f", 0.1764, 0.255, 0.1293], ["H", "8f", 0.0301, 0.2001, 0.2088], ["H", "8f", 0.0526, 0.0012, 0.3506], ["H", "8f", 0.0542, 0.2608, 0.4919], ["H", "8f", 0.0932, 0.4678, 0.3939], ["H", "8f", 0.1293, 0.4495, 0.221], ["H", "8f", 0.183, 0.1355, 0.9505], ["H", "8f", 0.2027, 0.1648, 0.1952], ["H", "8f", 0.2333, -0.0118, 0.0982], ["O", "8f", 0.0411, 0.0466, 0.5934], ["O", "8f", 0.0448, 0.226, 0.7133], ["N", "8f", 0.1077, 0.4396, 0.6628], ["N", "8f", 0.1937, 0.1484, 0.0735], ["Cl", "8f", 0.1884, 0.2042, 0.3392]], "relaxed_in": "r²SCAN+rVV10", "starting_structure": "a measured one from the Crystallography Open Database"}, "values": {"sites": {"C1": {"Vzz_1e21_V_per_m2": 4.8, "asymmetry": 0.16}, "C2": {"Vzz_1e21_V_per_m2": -2.14, "asymmetry": 0.92}, "C3": {"Vzz_1e21_V_per_m2": 3.51, "asymmetry": 0.41}, "C4": {"Vzz_1e21_V_per_m2": 3.26, "asymmetry": 0.12}, "C5": {"Vzz_1e21_V_per_m2": -2.73, "asymmetry": 0.45}, "C6": {"Vzz_1e21_V_per_m2": -3.08, "asymmetry": 0.52}, "C7": {"Vzz_1e21_V_per_m2": -2.54, "asymmetry": 0.71}, "H1": {"Vzz_1e21_V_per_m2": 2.69, "asymmetry": 0.09, "isotope": "2H", "quadrupole_coupling_size_MHz": 0.186, "highest_NQR_line_MHz": 0.143}, "H2": {"Vzz_1e21_V_per_m2": 2.7, "asymmetry": 0.08, "isotope": "2H", "quadrupole_coupling_size_MHz": 0.186, "highest_NQR_line_MHz": 0.144}, "H3": {"Vzz_1e21_V_per_m2": 2.66, "asymmetry": 0.04, "isotope": "2H", "quadrupole_coupling_size_MHz": 0.184, "highest_NQR_line_MHz": 0.14}, "H4": {"Vzz_1e21_V_per_m2": 2.85, "asymmetry": 0.07, "isotope": "2H", "quadrupole_coupling_size_MHz": 0.197, "highest_NQR_line_MHz": 0.151}, "H5": {"Vzz_1e21_V_per_m2": 2.75, "asymmetry": 0.23, "isotope": "2H", "quadrupole_coupling_size_MHz": 0.19, "highest_NQR_line_MHz": 0.154}, "H6": {"Vzz_1e21_V_per_m2": 2.64, "asymmetry": 0.09, "isotope": "2H", "quadrupole_coupling_size_MHz": 0.183, "highest_NQR_line_MHz": 0.141}, "H7": {"Vzz_1e21_V_per_m2": 2.7, "asymmetry": 0.1, "isotope": "2H", "quadrupole_coupling_size_MHz": 0.187, "highest_NQR_line_MHz": 0.144}, "H8": {"Vzz_1e21_V_per_m2": 2.14, "asymmetry": 0.18, "isotope": "2H", "quadrupole_coupling_size_MHz": 0.148, "highest_NQR_line_MHz": 0.118}, "O1": {"Vzz_1e21_V_per_m2": -13.6, "asymmetry": 0.31, "isotope": "17O", "quadrupole_coupling_size_MHz": 8.43, "highest_NQR_line_MHz": 2.48}, "O2": {"Vzz_1e21_V_per_m2": 15.9, "asymmetry": 0.62, "isotope": "17O", "quadrupole_coupling_size_MHz": 9.86, "highest_NQR_line_MHz": 2.78}, "N1": {"Vzz_1e21_V_per_m2": -7.87, "asymmetry": 0.45, "isotope": "14N", "quadrupole_coupling_size_MHz": 3.89, "highest_NQR_line_MHz": 3.36}, "N2": {"Vzz_1e21_V_per_m2": 1.95, "asymmetry": 0.73, "isotope": "14N", "quadrupole_coupling_size_MHz": 0.964, "highest_NQR_line_MHz": 0.9}, "Cl": {"Vzz_1e21_V_per_m2": -2.52, "asymmetry": 0.68, "Vzz_axis": "at 87° to the line to its nearest atom, an H", "isotope": "35Cl", "quadrupole_coupling_size_MHz": 4.98, "highest_NQR_line_MHz": 2.67}}}, "ground_state": {"method": "r²SCAN+rVV10", "program": "dft", "energy_above_hull_meV_per_atom": 211, "magnetic_order": "none"}, "notes_on_the_results": {"notes": ["By Löwdin's projections, Cl's p orbital along the axis of Vzz holds 1.95 electrons, and the two across it 1.88 each on average. These counts move charge from anions to cations, so they compare only between sites with like neighbours, and to about 0.03 electron. In our tests an imbalance of under 0.2 electron followed the gradient poorly.", "Where the asymmetry is near 1, Vzz's sign and axis say little.", "The remaining notes are on the crystal's structure and ground state.", "Its volume ends 5% smaller than in the measured structure from which it began. The calculation leaves out thermal and zero-point expansion."]}, "run_times": {"this_property": ["r²SCAN+rVV10 single point with electric field gradients (80 atoms, 54 k-points): 33 s on 16 vCPUs (Intel Xeon).", "r²SCAN+rVV10 single point (80 atoms, 54 k-points): 27 s on 16 vCPUs (AMD EPYC).", "Together these used 16 vCPU-minutes."]}}